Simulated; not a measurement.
{"material": "amorphous Si₅₆B₂₄Sr₂₀ oxide", "family": "silicate glasses and oxynitrides", "design": {"base": "Si", "second": "Sr", "second_percent": 20, "third": "B", "third_percent": 24, "fourth": null, "fourth_percent": 0, "nitrogen": 0}, "nominal_atomic_percent": {"B": 8.96, "O": 62.69, "Si": 20.9, "Sr": 7.46}, "method": "One cell of this glass, which learned potentials quenched from the melt and DFT then relaxed. One cell's values scatter about the glass's. Springs kept the hot anions from pairing. So fast a quench leaves more disorder than a real glass has, and the composition may really crystallise or unmix. VASP then calculated the cells in r²SCAN+rVV10 at one k-point, without spin. A learned potential proposes how the ions follow a strain or a field, and directions in which it slides are pinned. That can leave one cell's modulus a fifth too high. The moduli are Voigt's averages, an upper bound. Neighbours are counted within 1.32 times the cation's usual distance to its three nearest anions, and their means are over the cations. The mean bond length averages each kind of bond's median. The formation energy is from the elements' crystals and molecules, with no correction. The electrons' responses are plain r²SCAN's. The spectrum is of independent electrons on a finer mesh, with the empty bands raised by HSE06's shift. Tauc's line is fitted where α is 30,000 to 200,000 per cm, and no gap is given where it ends well below the cells' lowest transitions. The index is at 633 nm, from ε∞ in a finite field, with that spectrum's dispersion.", "check_against_measurements": {"summary": "Against measurements on dense films and bulk glasses of oxides and oxynitrides, this method's mean error, and its root-mean-square error in a change, were: density 1% low and 5% (45 cases); Young's modulus 18% low and 21% (29 cases); index 1% high and 3% (34 cases); dielectric constant κ 3% low and 37% (76 cases); Tauc gap 13% low and 23% (31 cases, and 1 with no value). Over amorphous materials of all sorts, they were 1% high and 2% for 50 bond lengths, and 1% high and 13% for 53 coordination numbers. No formation energy or thermal conductivity was compared.", "properties": {"density": {"bar": "met", "least_change_taken_as_resolved": "12%"}, "Young's modulus": {"bar": "missed, with an error in a change of 21% (23% among films), against a bar of 11% and 64% for predicting no change", "least_change_taken_as_resolved": "26%"}, "refractive index": {"bar": "missed, with an error in a change of 4.1% among films, against a bar of 3.5% and 19% for predicting no change", "least_change_taken_as_resolved": "7%"}, "dielectric constant κ": {"bar": "missed, with an error in a change of 37% (45% among films), against a bar of 15% and 90% for predicting no change", "least_change_taken_as_resolved": "57%"}, "Tauc gap": {"bar": "missed, with an error in a change of 23%, against a bar of 9% and 39% for predicting no change", "least_change_taken_as_resolved": "26%"}, "mean bond length": {"bar": "missed, with an error in a change of 2.7% among films, against a bar of 2% and 22% for predicting no change", "least_change_taken_as_resolved": "4%"}, "mean coordination number": {"bar": "missed, with an error in a change of 13% (15% among films), against a bar of 10% and 69% for predicting no change", "least_change_taken_as_resolved": "17%"}}}, "atoms_in_the_cell": {"B": 10, "O": 64, "Si": 21, "Sr": 7}, "density_g_per_cm3": 2.582, "youngs_modulus_gpa": 45.888, "mean_coordination": 4.184, "mean_bond_length_angstrom": 1.854, "formation_energy_ev_per_atom": -2.938, "static_dielectric_constant": 5.207, "refractive_index": 1.515, "tauc_gap_ev": 6.654, "bulk_modulus_gpa": 25.146, "shear_modulus_gpa": 19.186, "electronic_dielectric_constant": 2.266, "hse06_gap_between_levels_at_gamma_ev": 5.794, "failures": [], "structure_from_the_learned_potential": {"cubic_cell_side_angstrom": 11.524, "positions_angstrom": {"B": [[0.783, 0.05, 2.105], [6.696, 3.581, 7.398], [4.128, 6.432, 11.321], [4.258, 10.42, 9.768], [8.229, 6.481, 10.613], [9.023, 2.759, 10.911], [1.873, 10.943, 9.878], [7.855, 4.181, 9.477], [3.419, 1.218, 9.643], [3.225, 5.909, 8.997]], "O": [[5.938, 4.812, 3.714], [5.235, 2.228, 3.626], [8.688, 4.639, 1.76], [2.577, 9.506, 3.673], [1.732, 5.619, 2.874], [6.809, 2.189, 7.489], [5.167, 9.79, 10.713], [10.375, 5.385, 6.356], [7.265, 11.442, 2.8], [3.822, 10.176, 5.932], [5.179, 0.5, 1.201], [7.46, 1.141, 5.207], [8.096, 2.433, 0.423], [10.292, 2.882, 11.129], [10.562, 10.826, 5.653], [9.045, 2.996, 6.416], [8.566, 9.424, 6.824], [1.459, 10.544, 1.465], [10.627, 3.708, 4.347], [10.645, 10.399, 8.194], [3.483, 2.466, 10.061], [4.5, 0.351, 9.706], [1.517, 5.134, 6.122], [9.57, 9.8, 10.561], [1.01, 8.048, 2.233], [2.171, 0.656, 9.297], [7.038, 4.434, 8.394], [0.573, 10.8, 10.267], [3.919, 5.794, 5.454], [3.719, 4.045, 2.381], [1.506, 3.972, 0.874], [6.423, 6.622, 5.546], [8.942, 6.833, 0.263], [5.104, 7.36, 0.122], [0.4, 11.296, 3.426], [0.168, 8.4, 9.428], [2.104, 6.709, 9.039], [4.709, 8.195, 4.41], [4.107, 5.926, 10.045], [9.572, 0.718, 3.668], [0.067, 6.83, 4.511], [8.32, 2.907, 9.685], [3.439, 8.957, 1.265], [8.458, 7.201, 2.744], [3.361, 3.206, 6.117], [2.22, 8.982, 7.699], [6.001, 9.514, 1.6], [7.715, 7.363, 9.814], [8.141, 5.086, 10.438], [3.261, 6.024, 0.749], [0.551, 1.185, 1.482], [8.828, 0.468, 7.358], [10.78, 6.079, 2.086], [6.122, 3.631, 1.498], [7.982, 2.555, 3.041], [4.537, 7.851, 6.974], [3.494, 5.113, 7.939], [4.898, 10.788, 3.672], [2.886, 10.084, 10.106], [6.241, 4.027, 6.197], [9.793, 9.603, 3.447], [4.662, 9.935, 8.419], [8.334, 5.042, 4.927], [0.364, 7.324, 7.05]], "Si": [[9.663, 4.191, 5.456], [6.733, 5.086, 5.066], [3.072, 4.712, 6.399], [2.539, 4.873, 1.647], [10.481, 10.917, 4.029], [8.123, 1.686, 6.611], [2.104, 9.244, 2.136], [4.852, 7.083, 5.584], [5.164, 3.609, 2.897], [3.756, 9.24, 7.302], [1.21, 7.852, 8.333], [4.878, 8.914, 0.53], [7.711, 3.374, 1.687], [9.168, 6.2, 1.757], [0.272, 6.105, 5.993], [9.643, 10.599, 6.963], [10.903, 9.826, 9.694], [0.525, 6.67, 2.931], [8.012, 1.07, 3.665], [3.996, 9.648, 4.38], [5.747, 11.053, 2.272]], "Sr": [[5.645, 2.053, 11.071], [7.301, 9.387, 8.983], [8.683, 9.257, 1.323], [8.996, 7.8, 4.985], [4.697, 1.42, 5.668], [1.042, 2.255, 10.862], [11.055, 3.23, 2.154]]}}, "structure_relaxed_by_dft": {"cubic_cell_side_angstrom": 11.451, "positions_angstrom": {"B": [[0.809, 0.103, 1.995], [6.607, 3.552, 7.361], [4.2, 6.358, 11.297], [4.261, 10.37, 9.711], [8.233, 6.466, 10.498], [8.933, 2.721, 10.882], [1.875, 10.907, 9.816], [7.75, 4.155, 9.445], [3.439, 1.249, 9.543], [3.235, 5.847, 8.97]], "O": [[5.814, 4.758, 3.68], [5.239, 2.136, 3.654], [8.582, 4.64, 1.747], [2.506, 9.458, 3.622], [1.736, 5.544, 2.873], [6.732, 2.156, 7.462], [5.179, 9.726, 10.64], [10.256, 5.365, 6.315], [7.206, 11.402, 2.775], [3.747, 10.1, 5.892], [5.093, 0.514, 1.181], [7.46, 1.055, 5.22], [8.095, 2.355, 0.531], [10.207, 2.899, 11.004], [10.526, 10.934, 5.607], [8.976, 2.975, 6.391], [8.528, 9.414, 6.694], [1.411, 10.451, 1.397], [10.577, 3.685, 4.318], [10.629, 10.258, 8.096], [3.52, 2.513, 9.915], [4.514, 0.371, 9.637], [1.46, 5.038, 6.159], [9.489, 9.79, 10.479], [1.0, 7.955, 2.172], [2.185, 0.684, 9.214], [6.949, 4.413, 8.352], [0.569, 10.772, 10.175], [3.83, 5.734, 5.421], [3.611, 3.837, 2.39], [1.469, 4.018, 0.79], [6.351, 6.568, 5.496], [8.906, 6.829, 0.243], [5.167, 7.307, 0.147], [0.442, 11.359, 3.345], [0.168, 8.325, 9.454], [2.105, 6.639, 9.021], [4.609, 8.113, 4.358], [4.121, 5.882, 10.014], [9.522, 0.752, 3.546], [0.1, 6.783, 4.502], [8.13, 2.854, 9.71], [3.427, 8.872, 1.235], [8.386, 7.202, 2.72], [3.322, 3.132, 6.094], [2.184, 8.927, 7.701], [5.979, 9.476, 1.613], [7.782, 7.329, 9.639], [8.108, 5.065, 10.372], [3.405, 5.913, 0.843], [0.614, 1.219, 1.322], [8.792, 0.475, 7.413], [10.693, 6.015, 2.097], [6.048, 3.565, 1.501], [7.895, 2.602, 3.126], [4.472, 7.781, 6.934], [3.489, 5.041, 7.914], [4.846, 10.718, 3.659], [2.889, 10.055, 10.077], [6.168, 3.986, 6.152], [9.828, 9.563, 3.447], [4.64, 9.884, 8.355], [8.25, 4.981, 4.851], [0.345, 7.262, 7.053]], "Si": [[9.581, 4.156, 5.407], [6.651, 5.032, 5.009], [3.031, 4.639, 6.386], [2.539, 4.796, 1.645], [10.474, 10.926, 3.976], [8.072, 1.659, 6.62], [2.075, 9.167, 2.076], [4.776, 7.016, 5.54], [5.088, 3.499, 2.898], [3.71, 9.176, 7.266], [1.194, 7.782, 8.338], [4.885, 8.856, 0.534], [7.64, 3.352, 1.73], [9.092, 6.188, 1.738], [0.251, 6.05, 5.988], [9.617, 10.571, 6.897], [10.84, 9.768, 9.636], [0.528, 6.597, 2.917], [7.958, 1.08, 3.66], [3.924, 9.58, 4.339], [5.685, 11.015, 2.262]], "Sr": [[5.643, 2.057, 10.98], [7.292, 9.369, 8.893], [8.653, 9.268, 1.334], [8.958, 7.744, 4.962], [4.631, 1.33, 5.686], [1.033, 2.372, 10.635], [10.984, 3.187, 2.108]]}}, "run_times": ["melt and quench on the learned potential PET-MAD-S 1.6 (with VASP's single points, to correct its pressure), 6 runs (99 to 102 atoms): 6,431 to 7,365 s each on 4 vCPUs (AMD EPYC).", "r²SCAN+rVV10 relaxation in VASP, 6 runs (99 to 102 atoms): 413 to 1,001 s each on 16 vCPUs (AMD EPYC).", "r²SCAN response to a field in VASP, 4 runs (99 to 102 atoms): 853 to 1,645 s each on 16 vCPUs (AMD EPYC, Intel Xeon).", "r²SCAN+rVV10 force constants in VASP, 4 runs (99 to 102 atoms): 310 to 491 s each on 16 vCPUs (AMD EPYC, Intel Xeon).", "r²SCAN+rVV10 elastic constants in VASP, 6 runs (99 to 102 atoms): 710 to 1,351 s each on 16 vCPUs (AMD EPYC, Intel Xeon).", "HSE06 levels in VASP, 4 runs (99 to 102 atoms): 139 to 243 s each on 16 vCPUs (AMD EPYC, Intel Xeon).", "r²SCAN optical spectrum in VASP, 4 runs (99 to 102 atoms): 451 to 859 s each on 16 vCPUs (AMD EPYC, Intel Xeon).", "r²SCAN response to a field in VASP (again, by damped steps, as the Born charges had missed their sum rule), 2 runs (99 to 102 atoms): 991 to 1,002 s each on 16 vCPUs (Intel Xeon)."]}